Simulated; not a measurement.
{"step": "Mo(C6H6)(CO)3* → Mo(cyclo[CCHCHCHCHCH])(CO)3* + H*", "covered_by": "NH*, 16 in the cell, or 9.1 a nm²", "abbreviations": {"C6H6": "benzene, C6H6"}, "face": "Mo(110)", "about": "Part of a network of reactions for the thermal atomic layer deposition of Mo on itself. The slab was cut from the crystal at rev-vdW-DF2's lattice (a = 3.149 Å), and is 6.7 Å thick, with its lowest 50% of atoms held. In rev-vdW-DF2's tests of this slab with Cl, CO and an adatom, a finer k-mesh than the energies' moved an energy of adsorption by up to 0.03 eV (1.5%), a wider cell (where the site was the same) by 0.02 eV (0.8%), and more held layers by 0.02 eV (0.9%), where the percentages are of those energies' mean size. ", "method": "Plane-wave PAW DFT in our DFT code. rev-vdW-DF2 made the structures and vibrations, from starts that learned potentials proposed, and r²SCAN+rVV10, optB88-vdW and RPBE are single points on those structures. optB88-vdW is close kin to rev-vdW-DF2, so their agreement shows little. RPBE has no dispersion, so it binds large fragments too weakly, to the slab and to each other. A star marks what is adsorbed. Energies are electronic, with no zero-point energy unless they say so. PET-MAD ran with D3 dispersion. The slab is Mo100, with its lowest 50 atoms held, in a cell of 1.75 nm² by 25 Å, with a dipole correction. Its k-mesh is 2×2 shifted for structures and 3×3 for energies, which are extrapolated from a Gaussian smearing of 0.2 eV. Each energy had a search for lower electronic states. rev-vdW-DF2's also tested for a magnet, and the other methods have spin only where it found one. In a bond or a structure the slab's atoms are marked (s) and the layer's (l), and z is from the slab's highest atom under the layer alone. Atoms count as bonded within 1.22 times the sum of their covalent radii plus 0.1 Å, and hollows of different stacking aren't told apart. Wavenumbers are with the slab held still, so by the reduced mass the stretch of a bond to one of its atoms is too low, by up to about half where that atom is much the lighter. The layer is held still too, so the stretch of a heavy atom's bond to one of its light atoms can be several times too low. The layer's copies are spectators, and whatever the equation names is added to them. Every structure has that same count, which stay whole on the slab but are arranged anew, and its energy is taken against the layer alone, as its own search arranged it, which needn't be the lowest way. What is added can squeeze the spectators into the rest of a small cell, which can cost more than on a wide face at this coverage. Only a metal atom that is added, bare or in a complex, may bond to spectators, and not if one of its ligands is their like. Any other bond to one counts as another species, and so as another step. Whether such a layer would form, or last at a process's temperature, isn't tested here. Each reactant and product is at its lowest found, in a cell of its own with the whole layer. But Mo(C6H6)(CO)3* was sought by landing the free molecule, so a lower form may lie behind a barrier. A path may pass through such a form, and the values still count from the given one.", "the_layer_alone_in_rev-vdW-DF2": {"copies_by_their_bonds": {"N to 3 Mo": 11, "N to 4 Mo": 5}}, "search": "The learned potential PET-MAD began 18 scans and 40 guesses with the bonds half made, tried tops in 80 further arrangements of the spectators, and refined the lowest. A further search put DFT's top on the clean face among the spectators. DFT tried only the lowest few paths, and a lower one may exist. Moves between sites, of the spectators too, are taken to be faster than the step.", "known_errors": ["Against 15 barriers of small molecules on Ru, Rh, Ir and NiAl, derived from measurements (three are those of functionals that match molecular beams, one of them RPBE), the mean absolute error was 0.41 eV (46% of the mean size) in rev-vdW-DF2, 0.50 (55%) in r²SCAN+rVV10, 0.35 (39%) in optB88-vdW and 0.16 (18%) in RPBE. On average rev-vdW-DF2 put the 7 from the gas 0.56 eV (77%) too low, the 5 splittings on the surface 0.29 eV (31%) too low and the 3 recombinations 0.28 eV (22%) too high. In rev-vdW-DF2, 29 differences between them of over 0.2 eV (0.87 on average) were 58% off, and 86% had the right sign. So rev-vdW-DF2 missed our pass mark (0.2 eV and 25%, with differences under 50% off and 85% right in sign). RPBE met it. Trends between faces are barely tested. No measured case had a halogen, a precursor or a large ligand, or was on Mo or a silicide.", "In all 26 whole reactions that were checked against tabulated enthalpies (of metal halides, carbonyls and RuO₄), all four methods put the way from the gaseous precursor to the film too far uphill, by a mean 1.6 to 1.9 eV a molecule (47% to 57% of the mean size). Their spread doesn't show this error, and how it's shared among the steps is unknown.", "That check is of clean faces. Among spectators only two values were checked, water's binding among O on Ru and CO's barrier to burning among O on Rh (with 0.44 of a layer, against the measured 0.5), and the mean absolute error was 0.18 eV (20% of the mean size) in rev-vdW-DF2, 0.33 (37%) in r²SCAN+rVV10, 0.18 (21%) in optB88-vdW and 0.27 (30%) in RPBE. These are too few for a pass.", "A lower arrangement may exist. A fragment that is no step's reactant has seldom had such a start.", "Of 161 random states and tops on covered faces, a search twice as long from another seed found one lower by over 0.1 eV for 29 (18%), by 1.12 eV at most, and only a higher one for 25. It found one for 1 of the 2 that had none.", "In 14 random cases with no spin in the narrower cells, VASP's r²SCAN+rVV10 gave the saddles' heights over their two ends within 0.008 eV of this program's on average (1.0% of their mean size), and 0.04 eV at worst."], "outcome": "The top is a saddle that was converged on DFT's forces, with a negative curvature along its mode. DFT relaxations from its two sides gave the structures before and after it. Those could stop at 0.05 eV/Å, so either may be a shelf and no true minimum.", "top_above_the_reactants_eV": {"covered": {"r²SCAN+rVV10": 1.67, "optB88-vdW": 1.5, "RPBE": 1.63}, "clean": {"rev-vdW-DF2": 1.15, "r²SCAN+rVV10": 1.29, "optB88-vdW": 1.22, "RPBE": 1.18}}, "top_above_the_free_molecule_eV": {"covered": {"r²SCAN+rVV10": -2.64, "optB88-vdW": -1.99, "RPBE": 1.02, "signs": "differ, but only by RPBE's"}, "clean": {"rev-vdW-DF2": -4.17, "r²SCAN+rVV10": -4.56, "optB88-vdW": -3.84, "RPBE": -1.49}}, "rise_of_the_top_from_the_clean_face_eV": {"r²SCAN+rVV10": 1.92, "optB88-vdW": 1.86, "RPBE": 2.51, "signs": "agree"}, "entrance": "PET-MAD pressed the molecule through the layer onto the slab and lifted it off in several ways, and DFT relaxed only the highest point of the lowest one or two, with the height of its centre held and springs that keep its bonds from stretching far, which can raise it. A point whose layer then moved by over 0.8 Å is passed over, so the easiest way in may be lower. It lay 3.6 Å from the slab, and at -0.21 eV against the free molecule in rev-vdW-DF2. So no clear barrier over the gas was seen, but the potential may hide one further in.", "rates": {"about": "By transition-state theory, at kT/h over the highest in free energy of the top and the two sides, with no tunnelling, diffusion or count of equivalent paths. Where two fragments meet, a constant is per site, and is to be multiplied by both coverages. The adsorbate's atoms vibrate harmonically on a rigid slab, with imaginary modes and those under 50 cm⁻¹ raised to that, which understates the entropy of what is loosely bound. They leave out the layer's own vibrations and the entropy of its arrangements. The products apart have no energy here, so no rise to them is counted.", "°C": [200, 300, 400], "forward": {"rev-vdW-DF2_zero_point_change_to_the_top_eV": -0.16, "rev-vdW-DF2_prefactor_over_the_top_at_300_°C_per_s": "2.5e+13", "log10_rate_constant_per_s": {"rev-vdW-DF2": [-1.3, 1.3, 3.2], "r²SCAN+rVV10": [-2.8, 0.1, 2.2], "optB88-vdW": [-1.1, 1.6, 3.4], "RPBE": [-2.4, 0.4, 2.4], "range": [1.7, 1.5, 1.2], "range_without_RPBE": [1.7, 1.5, 1.2]}}, "from_the_gas": {"about": "Of an ideal gas that is trapped at every collision, and then either leaves or takes this step, on 15 sites a nm². It assumes a free way to where the path begins, which may be a ready hole in the layer, so the real chance may be orders of magnitude lower.", "collisions_per_site_and_s_at_10_Pa": [5000.0, 4600.0, 4200.0], "log10_chance_per_collision_if_the_way_in_is_free": {"rev-vdW-DF2": [0.0, 0.0, 0.0], "r²SCAN+rVV10": [0.0, 0.0, 0.0], "optB88-vdW": [0.0, 0.0, 0.0], "RPBE": [-16.3, -14.6, -13.4], "range": [16.3, 14.6, 13.4], "range_without_RPBE": [0.0, 0.0, 0.0]}}}, "in_rev-vdW-DF2": {"apart": {"Mo(C6H6)(CO)3*": "Mo to 3 Mo; C to 3 Mo (×2); O to 2 Mo (×2); O to 1 Mo; C to 4 Mo"}, "along_the_path": {"before": {"eV_against_the_top_on_the_structures_mesh": -0.43, "parting_C10–H11_Å": 1.1, "bonded": "Mo to 3 Mo; C to 3 Mo; O to 1 Mo; C to 2 Mo; O to 2 Mo"}, "top": {"eV_against_the_top_on_the_structures_mesh": 0.0, "parting_C10–H11_Å": 1.46, "bonded": "Mo to 3 Mo; C to 1 Mo; H to 1 Mo; C to 3 Mo; O to 1 Mo; C to 2 Mo; O to 2 Mo"}, "after": {"eV_against_the_top_on_the_structures_mesh": -0.48, "parting_C10–H11_Å": 2.35, "bonded": "Mo to 3 Mo; C to 1 Mo; H to 3 Mo; C to 3 Mo; O to 1 Mo; C to 2 Mo; O to 2 Mo"}}, "at_the_top": {"bonds_to_the_slab_Å": {"Mo1–Mo(s)": [2.91, 3.08, 3.11], "C10–Mo(s)": [2.25], "H11–Mo(s)": [1.88], "C16–Mo(s)": [2.15, 2.29, 2.52], "O17–Mo(s)": [2.22], "C18–Mo(s)": [2.02, 2.33], "O19–Mo(s)": [2.25, 2.33]}, "own_bonds_Å": {"Mo1–C2": 2.43, "Mo1–C4": 2.33, "C2–C4": 1.41, "Mo1–C6": 2.34, "C4–C6": 1.42, "Mo1–C8": 2.34, "C6–C8": 1.41, "Mo1–C10": 2.39, "C8–C10": 1.44, "Mo1–C12": 2.47, "C2–C12": 1.41, "C10–C12": 1.43, "Mo1–C14": 1.96, "C14–O15": 1.17, "Mo1–C16": 2.15, "C16–O17": 1.28, "Mo1–C18": 2.14, "C18–O19": 1.3}, "bader_charge_e": -2.02, "bader_charges_e": {"Mo1": 1.18, "C2": -0.1, "C4": -0.1, "C6": -0.11, "C8": -0.12, "C10": -0.31, "C12": -0.11, "C14": 0.77, "O15": -1.15, "C16": 0.07, "O17": -1.12, "C18": 0.02, "O19": -1.11}, "work_function_eV": {"the_layer_alone": 3.08, "with_it": 3.13}, "wavenumbers_cm-1": "978i 59 87 98 115 133 138 153 192 219 230 250 283 311 313 319 327 352 366 400 413 441 454 467 505 535 561 587 601 611 637 767 824 889 901 924 946 982 997 1027 1127 1137 1233 1254 1294 1329 1380 1397 1446 1460 1508 1872 3072 3078 3090 3107 3115", "to_the_nearest_spectators_Å": ["H9–N(l) 2.39", "C14–H(l) 2.40", "H13–N(l) 2.42"], "structure_Å": "Mo1 0.00 0.00 2.36; C2 1.76 0.41 3.99; H3 2.03 1.38 4.42; C4 0.70 -0.33 4.56; H5 0.15 0.06 5.42; C6 0.38 -1.61 4.02; H7 -0.42 -2.20 4.46; C8 1.02 -2.05 2.84; H9 0.69 -2.98 2.38; C10 2.02 -1.27 2.17; H11 3.01 -2.08 1.46; C12 2.42 -0.07 2.84; H13 3.23 0.51 2.41; C14 -1.67 0.56 3.21; O15 -2.65 0.79 3.81; C16 0.07 2.00 1.59; O17 0.01 3.17 2.09; C18 -1.44 -1.26 1.41; O19 -2.37 -2.10 1.75; Mo(s) -0.33 -1.17 -0.28; Mo(s) -1.43 1.39 -0.03; Mo(s) 1.33 1.39 -0.05; Mo(s) 2.34 -1.22 -0.07; Mo(s) 0.06 3.98 0.02; Mo(s) -3.20 -1.17 -0.13; Mo(s) -2.15 -3.66 0.03; N(l) 1.90 -4.66 1.18; H(l) -2.85 2.40 2.23; N(l) 5.32 0.59 1.19"}}, "notes": ["The two faces' tops are bound in unlike ways, so their difference includes a change of path."], "doubts": ["Some of these results are doubtful; see the notes after them."], "notes_on_the_results": {"doubts": ["On PET-MAD 14 of 112 starts of Mo(C6H6)(CO)3* on the clean face broke up, so it may split as it lands. Its state is only the lowest that stayed whole."]}, "run_times": ["a search for a fragment's layers with the learned potential PET-MAD (158 atoms): 1,638 s on 16 vCPUs (AMD EPYC).", "anneals by molecular dynamics, and relaxations with a learned potential, and not DFT (132 atoms): 91 s on one shared H100.", "relaxations with a learned potential, and not DFT (132 atoms): 2 s on one shared H100.", "rev-vdW-DF2 relaxation of a slab in our DFT code, 5 runs (132 atoms): 108 to 165 s each on 16 vCPUs (AMD EPYC).", "rev-vdW-DF2 single point on a slab in our DFT code, with a search for lower electronic states, 3 runs (132 atoms): 90 to 723 s each on 16 vCPUs (AMD EPYC).", "a search for a fragment's poses with the learned potential PET-MAD (119 atoms): 2,247 s on 16 vCPUs (AMD EPYC).", "a search for a step's saddles with the learned potential PET-MAD, 3 runs (119 to 151 atoms): 1,423 to 2,489 s each on 16 vCPUs (AMD EPYC).", "a search for a fragment's poses among spectators with the learned potential PET-MAD (151 atoms): 2,363 s on 16 vCPUs (Intel Xeon).", "rev-vdW-DF2 search for a saddle and its ends in our DFT code, with the learned potential PET-MAD choosing the steps, 3 runs (151 atoms): 1,141 to 2,026 s each on 16 vCPUs (AMD EPYC, Intel Xeon).", "r²SCAN+rVV10 single point on a slab in our DFT code, with a search for lower electronic states, 2 runs (132 to 151 atoms): 398 to 503 s each on 16 vCPUs (AMD EPYC).", "optB88-vdW single point on a slab in our DFT code, with a search for lower electronic states, 2 runs (132 to 151 atoms): 122 to 181 s each on 16 vCPUs (AMD EPYC).", "RPBE single point on a slab in our DFT code, with a search for lower electronic states, 2 runs (132 to 151 atoms): 134 to 142 s each on 16 vCPUs (AMD EPYC).", "a run of our DFT code that needed more memory (151 atoms): 331 s on 16 vCPUs (AMD EPYC).", "rev-vdW-DF2 single point on a slab in our DFT code, with a search for lower electronic states (151 atoms): 718 s on 32 vCPUs (Intel Xeon).", "rev-vdW-DF2 force constants of an adsorbate by finite differences in our DFT code, 4 runs (151 atoms): 1,157 to 2,501 s each on 16 vCPUs (AMD EPYC, Intel Xeon)."]}